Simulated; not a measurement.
{"formula": "Zr3Au2Zn", "space_group": "P4/mmm", "property": "magnetic ground state among collinear orders", "method": {"name": "r²SCAN", "program": "dft", "known_error": "On metals with no moment on V to Ni or in an f shell in our tests, it told rightly whether a magnet has a net moment or is an antiferromagnet in 4 of 7, gave moments to 7 of 18 that have no magnetic order, and made weak magnets' moments several times too large. Its competing phases and elements may have used any of our builds. Put on one zero, their energies agreed within 0.13 meV per atom in nine of ten, but about one magnetic run in fifty ended in another state."}, "notes": ["The moments are spins alone, and a site's is that within a sphere whose radius is about 0.4 of its atom's shortest bond.", "A label such as Zr1 counts that element's sites, in the structure's order.", "The values with spin–orbit coupling rest on a further run, with no atom moved and the spins started along c. All the others leave it out.", "r²SCAN can give a metal moments that are too large, or that the real one lacks, and can choose the wrong order."], "caution": "Some of these results are doubtful; see the notes after them.", "values": {"magnetic_order": "antiferromagnetic", "kind_of_order_is_decided_in_this_method": false, "net_moment_μB_per_formula_unit": 0.0, "site_moments_μB": {"Zr1": [0.58, -0.58], "Zr2": [0.06, -0.06], "Au": [0.05, -0.05]}, "with_spin_orbit": {"sizes_of_spin_moments_μB": {"Zr": {"from": 0.08, "to": 0.57}}}, "without_it_on_the_same_k_points": {"sizes_of_spin_moments_μB": {"Zr": {"from": 0.08, "to": 0.58}}}, "list_of_orders": [{"order": "the ground state's order (spins opposed in none of the Zr1–Zr1 pairs at 3.39 Å, none at 4.79 Å and all at 10.21 Å)", "energy_meV_per_magnetic_atom": -2.7}, {"order": "parallel spins", "energy_meV_per_magnetic_atom": 0}, {"order": "spins opposed in none of the Zr1–Zr1 pairs at 3.39 Å, none at 4.79 Å and half at 10.21 Å", "energy_meV_per_magnetic_atom": 0.1}, {"order": "spins opposed in 1/4 of the Zr1–Zr1 pairs at 3.39 Å, half at 4.79 Å and none at 10.21 Å", "energy_meV_per_magnetic_atom": 19.8}]}, "structure": {"cell": {"a": 3.387, "c": 10.209}, "sites": [["Zr", "1a", 0, 0, 0], ["Zr", "2g", 0, 0, 0.3407], ["Au", "2h", 0.5, 0.5, 0.183], ["Zn", "1d", 0.5, 0.5, 0.5]], "relaxed_in": "r²SCAN", "starting_structure": "a calculated one from the Alexandria database"}, "ground_state": {"method": "r²SCAN", "program": "dft", "energy_above_hull_meV_per_atom": 65}, "notes_on_the_results": {"notes": ["By their coarse meshes of k-points, the list's energies can be several meV off.", "The magnetic order is undecided, since the lowest states are too close to rank with confidence. One of them has a net moment of 1.2 μB per formula unit, and the values are for another. Spins are parallel out to 10.16 Å, and opposed in all of the Zr1–Zr1 pairs at 10.21 Å and in none at 10.71 Å. The spins form alternating (001) layers, 10.2 Å apart.", "This is the lowest state found from ten collinear starts. The list's distances and energies, per magnetic atom, are from rougher runs with fewer k-points, on the structure relaxed from parallel spins. With the full k-points, and relaxed only where that promised a gain, this state lies 1.5 meV per magnetic atom below parallel spins. Relaxing this order promised next to no gain, so its structure is the one to which the parallel start relaxed. The list leaves out further states, from +38 up. The atoms that count as magnetic here are 1/3 of the Zr."]}}